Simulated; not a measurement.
{"formula": "Ba3MgAu3", "space_group": "C2/m", "property": "Mössbauer parameters", "of": {"nucleus": "197Au"}, "method": {"name": "r²SCAN", "program": "dft", "known_error": "Those of linear gold(I) were 11 to 38% too small, and those of square-planar gold(III) up to 1.9 mm/s off, most of all where the measured one is near zero."}, "notes": ["Spin–orbit coupling is left out, which can move the gradients at and beside Au. In our tests it moved some heavy elements' by next to nothing, and Bi's in Bi₂Se₃ by over half.", "Where the asymmetry is near 1, the signs and Vzz's axis say little.", "The line was fitted to shifts from −1.47 to +2.45 mm/s, so one outside that range may be further off."], "values": {"sites": {"Au1": {"isomer_shift_mm_per_s": null, "quadrupole_splitting_mm_per_s": 1.31, "Vzz_1e21_V_per_m2": 11.2, "asymmetry": 0.78, "Vzz_axis": "at 80° to its shortest bond (to Mg)"}, "Au2": {"isomer_shift_mm_per_s": null, "quadrupole_splitting_mm_per_s": 1.19, "Vzz_1e21_V_per_m2": 10.7, "asymmetry": 0.58, "Vzz_axis": "along b"}, "Au3": {"isomer_shift_mm_per_s": null, "quadrupole_splitting_mm_per_s": 2.21, "Vzz_1e21_V_per_m2": 18.2, "asymmetry": 0.98}}}, "structure": {"cell": {"a": 12.888, "b": 4.584, "c": 16.326, "beta": 110.98}, "sites": [["Ba", "4i", 0.0162, 0, 0.3818], ["Ba", "4i", 0.0968, 0, 0.9215], ["Ba", "4i", 0.2376, 0, 0.2311], ["Mg", "4i", 0.2594, 0, 0.5813], ["Au", "4i", 0.3665, 0, 0.4559], ["Au", "4i", 0.3875, 0, 0.9227], ["Au", "4i", 0.4511, 0, 0.7571]], "relaxed_in": "r²SCAN", "starting_structure": "a calculated one from the Alexandria database"}, "ground_state": {"method": "r²SCAN", "program": "dft", "energy_above_hull_meV_per_atom": 18, "magnetic_order": "none"}, "notes_on_the_results": {"notes": ["The parameters are for atoms at rest. Velocities are for the γ ray of 77.3 keV. The splitting has the sign of eQVzz, for the ground level's tabulated quadrupole moment Q of +547 mb (Stone, IAEA, INDC(NDS)-0833, 2021). A site's number counts its element's sites in the structure's order.", "At Au1 the isomer shift comes out as +6.45 mm/s.", "At Au2 the isomer shift comes out as +6.82 mm/s.", "At Au3 the isomer shift comes out as +6.75 mm/s.", "At Au3 the asymmetry is so near 1 that the quadrupole splitting and Vzz have no sign.", "By Löwdin's projections in the DFT code, Au1's d orbitals hold 9.76 electrons, and dxy + dx²−y² − (dxz + dyz)/2 − dz² is +0.01, with z along the axis of Vzz; Au2's d orbitals hold 9.72 electrons, and dxy + dx²−y² − (dxz + dyz)/2 − dz² is +0.01, with z along the axis of Vzz; Au3's d orbitals hold 9.73 electrons, and dxy + dx²−y² − (dxz + dyz)/2 − dz² is +0.01, with z along the axis of Vzz. These counts move charge from anions to cations, so they compare only between sites with like neighbours, and to about 0.03 electron. A positive imbalance makes Vzz more positive, but uneven p orbitals, which aren't counted, often outweigh it.", "The isomer shift is against a source in Pt, from the density at the nucleus by a straight line that is fitted to the measured shifts of 12 sites. It misses those by nearly a fifth of their range, so the shift isn't given as a value."]}, "run_times": {"this_property": ["r²SCAN single point with electric field gradients (14 atoms, 432 k-points): 83 s on 16 vCPUs (Intel Xeon).", "r²SCAN single point with electric field gradients on a coarser k-mesh as a check (14 atoms, 216 k-points): 57 s on 4 vCPUs (Intel Xeon).", "r²SCAN single point (14 atoms, 216 k-points): 29 s on 16 vCPUs (AMD EPYC).", "Together these used 34 vCPU-minutes."]}}